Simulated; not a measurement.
{"formula": "Cs2MgCdBi2", "space_group": "P-4m2", "property": "electric field gradients and quadrupole couplings", "method": {"name": "r²SCAN+rVV10", "program": "dft", "known_error": "In our tests on 74 crystals, 83 quadrupole couplings of various elements lay typically 10% from the measured ones, and within 25% four times in five, though small ones can be far off."}, "notes": ["The gradients are for atoms at rest. Vzz is the tensor's principal value of largest size. A coupling is the size of eQVzz/h, for the isotope's tabulated quadrupole moment Q (Stone, IAEA, INDC(NDS)-0833, 2021, and for Bi arXiv:2503.19488). The gradients are calculated with harder PAW data than usual, which can change the gradients at elements other than Bi by about a tenth.", "Spin–orbit coupling is left out, which can move the gradients at and beside Bi. In our tests it moved some heavy elements' by next to nothing, and Bi's in Bi₂Se₃ by over half.", "The remaining notes are on the crystal's structure and ground state.", "Without spin–orbit coupling, the gap in r²SCAN+rVV10 of a compound of Pb, Bi or Po can be far wider than the real one, as it is in PbTe and Bi₂Te₃.", "With spin–orbit coupling a gap in r²SCAN+rVV10 is usually too narrow, so it needn't be nearer the real one than the gap without."], "values": {"sites": {"Cs": {"Vzz_1e21_V_per_m2": -0.88, "asymmetry": 0.78, "isotope": "133Cs", "quadrupole_coupling_size_MHz": 0.073, "highest_NQR_line_MHz": 0.015}, "Mg": {"Vzz_1e21_V_per_m2": -0.066, "asymmetry": 0.0, "isotope": "25Mg", "quadrupole_coupling_size_MHz": 0.316, "highest_NQR_line_MHz": 0.095}, "Cd": {"Vzz_1e21_V_per_m2": 0.94, "asymmetry": 0.0}, "Bi": {"Vzz_1e21_V_per_m2": -21.0, "asymmetry": 0.79, "Vzz_axis": "at right angles to c", "isotope": "209Bi", "quadrupole_coupling_size_MHz": 215, "highest_NQR_line_MHz": 33.9}}}, "structure": {"cell": {"a": 4.995, "c": 9.039}, "sites": [["Cs", "2g", 0, 0.5, 0.352], ["Mg", "1a", 0, 0, 0], ["Cd", "1b", 0.5, 0.5, 0], ["Bi", "2g", 0, 0.5, 0.8115]], "relaxed_in": "r²SCAN+rVV10", "starting_structure": "a calculated one from the Open Quantum Materials Database"}, "ground_state": {"method": "r²SCAN+rVV10", "program": "dft", "energy_above_hull_meV_per_atom": 0, "magnetic_order": "none"}, "notes_on_the_results": {"notes": ["By Löwdin's projections, Bi's p orbital along the axis of Vzz holds 1.48 electrons, and the two across it 1.42 each on average. These counts move charge from anions to cations, so they compare only between sites with like neighbours, and to about 0.03 electron. In our tests an imbalance of under 0.2 electron followed the gradient poorly."]}, "run_times": {"this_property": ["r²SCAN+rVV10 single point with electric field gradients (6 atoms, 192 k-points, 800 eV cutoff): 57 s on 4 vCPUs (Intel Xeon).", "r²SCAN+rVV10 single point (6 atoms, 192 k-points): 21 s on 4 vCPUs (Intel Xeon).", "Together these used 5.2 vCPU-minutes."]}}